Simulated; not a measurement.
{"formula": "Cs2HgBr4", "space_group": "Pnma", "property": "orbital make-up of the electronic states", "method": {"name": "r²SCAN+rVV10, with Löwdin's projections of the states", "program": "our DFT code", "known_error": "In our tests on 61 crystals, our DFT code and VASP agreed within 0.05 eV on a centre and 1 point on a share nine times in ten, but another choice of orbitals often changes a share by 10 to 60% of itself, and typically moves a centre by 0.1 eV, or by 0.3 for an early metal's d and 0.7 for a metal's p."}, "notes": ["Our DFT code projects the states on free atoms' orbitals, made orthogonal by Löwdin's method, and our own script averages over energy, so counts and shares are approximate.", "A shell's centre is the mean energy of the middle 80% of its filled states, over all its element's atoms, and its marks are the means around their 10% and 90% points. Its count includes its share of the bonds, so a formally empty shell has one too.", "Energies are from the valence-band top, and states are counted down to −17 eV. A shell may have gaps between its marks, so its centre is a mean and needn't be a level. Weight in a distant band can pull a mark far out, and the centre too.", "The shares of the highest filled and the lowest empty state are means over any states that are degenerate with them. Those within 0.3 eV can differ, since a flatter band nearby can outweigh that state.", "The empty d shell of Cs isn't projected on, so the other atoms' shares take in part of that weight.", "These states are calculated without spin–orbit coupling, which would split Br 4p, Cs 5p and Hg 5d.", "The remaining notes are on the crystal's structure and ground state.", "The gap of a halide in r²SCAN+rVV10 is typically 25 to 35% too narrow, by our tests."], "caution": "Some of these results are doubtful; see the notes after them.", "structure": {"cell": {"a": 10.275, "b": 7.819, "c": 13.662}, "sites": [["Cs", "4c", 0.0195, 0.25, 0.1653], ["Cs", "4c", 0.3864, 0.25, 0.9122], ["Hg", "4c", 0.2827, 0.25, 0.5775], ["Br", "4c", 0.0334, 0.25, 0.8977], ["Br", "4c", 0.1776, 0.25, 0.4005], ["Br", "8d", 0.1714, 0.52, 0.6552]], "relaxed_in": "r²SCAN+rVV10", "starting_structure": "a measured one from the Crystallography Open Database"}, "values": {"filled_shells": {"Cs 5p": {"electrons_per_atom": 6.0, "centre_eV": -6.85, "lower_mark_eV": -7.0, "upper_mark_eV": -6.6}, "Hg 5d": {"electrons_per_atom": 10.0, "centre_eV": -5.61, "lower_mark_eV": -5.8, "upper_mark_eV": -4.2}, "Br 4p": {"electrons_per_atom": 5.6, "centre_eV": -1.15, "lower_mark_eV": -3.1, "upper_mark_eV": -0.4}}, "shares_within_0.3_eV_of_the_valence_band_top_percent": {"Br 4p": 93, "Hg 5d": 5, "the rest": 2}, "shares_within_0.3_eV_of_the_conduction_band_bottom_percent": {"Br 4p": 33, "the rest": 67}, "shares_of_the_highest_filled_state_percent": {"Br 4p": 93, "Hg 5d": 5, "the rest": 1}, "shares_of_the_lowest_empty_state_percent": {"Br 4p": 29, "the rest": 71}}, "ground_state": {"method": "r²SCAN+rVV10", "program": "our DFT code", "energy_above_hull_meV_per_atom": 5, "magnetic_order": "none"}, "notes_on_the_results": {"notes": ["The highest energy at which Cs 5p holds most of the states is −6.68 eV, and the next band begins 0.85 eV above that.", "The rest of the states lies in shells that aren't named, such as most elements' outer s, or in no orbital, as between the atoms. At the conduction-band bottom it is so large that the named shells are a poor description. Most metals' empty p shells aren't projected on, so their neighbours' counts and shares take in part of that weight."]}, "run_times": {"this_property": ["Our DFT code, r²SCAN+rVV10 single point with density of states (28 atoms, 36 k-points, 168-point k-mesh for the density of states): 94 s on 16 vCPUs (AMD EPYC)."]}}